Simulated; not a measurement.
{"material": "amorphous SiO₂/largely crystalline HfO₂ with an oxide layer of 75% Nb and 25% Ta", "family": "dipole layers between amorphous silica and largely crystalline hafnia", "design": {"dopant": "Ta", "codopant": "Nb", "share": 75}, "added_cations_1e14_per_cm2": {"Nb": 5.44, "Ta": 1.81}, "method": "Learned potentials made this structure. NEP89 quenched the two films, and PET-MAD relaxed them, and then, with every mass set to 25 u, melted the middle of the stack at 5000 K, held it at 3200 K for 4.5 ps, cooled it to 1400 K in 9 ps and then to 100 K, and relaxed it. r²SCAN at 500 eV (PAW, Γ point, dipole correction) then relaxed it for up to 12 steps, towards 0.12 eV/Å. Atoms tagged 0 stayed where the potentials put them, and those tagged 2 moved as one body. The undoped stacks' and crystalline oxides' values were calculated beforehand in the DFT code, with the same PAW files. A threshold shift is the vacuum step of a blank, which is the same stack with a layer of HfO₂, less this stack's.", "check_against_measurements": "This method missed its check: for six elements, differences between mean shifts were 0.32 V off, where 0.25 was allowed and predicting no change gives 0.44. That supports a large change's direction, and not its size. The other quantities are unchecked. No measured shift was compared for Nb.", "limits": "There is no silicon channel, gate metal or fixed charge, and the layer was put at the interface by hand. The potentials have no explicit long-range electrostatics. PET-MAD's energies favour large dipoles more than r²SCAN's do, so it probably exaggerates differences between layers. The slab's free faces can set its gap. The melt's height is fixed by an assumed volume for each oxide, which the added thickness mostly repeats.", "note": "This is one small glass. Its step scatters from glass to glass by 0.6 to 1.2 V, depending on the layer, so only the mean of many is a prediction. A state's shares are as the DFT code divides it among the atoms, and another division would give other shares.", "zero_of_the_shifts": "The blank only adds HfO₂ to HfO₂, which should shift nothing, yet its vacuum step lies 0.26 ± 0.05 V from that of the stack with no layer, for an unknown cause. So the zero of these shifts is unsure by about that much, and those from the blank were mostly more negative than the measured ones.", "threshold_shift_of_all_cells_V": {"mean": -0.292, "standard_error": 0.065, "cells": 128, "mean_from_the_stack_with_no_layer": -0.027}, "r2SCAN": {"vacuum_step_hafnia_less_silica_eV": -1.248, "slab_gap_eV": 3.538, "highest_filled_state_shares": {"O": 0.96, "Si": 0.0, "Hf": 0.01, "Ta": 0.01, "Nb": 0.02}, "lowest_empty_state_shares": {"O": 0.31, "Si": 0.02, "Hf": 0.01, "Ta": 0.04, "Nb": 0.61}, "threshold_shift_V": -0.041, "largest_force_left_eV_per_angstrom": 0.476, "dopants": {"Nb": {"effective_coordination_number": 4.78, "oxygen_bond_angstrom": 1.929, "share_of_its_oxygens_on_Si": 0.24, "share_of_its_oxygens_on_Hf": 0.44}, "Ta": {"effective_coordination_number": 4.31, "oxygen_bond_angstrom": 1.878, "share_of_its_oxygens_on_Si": 0.0, "share_of_its_oxygens_on_Hf": 0.5}}, "Si_O_Si_bridges": 45, "oxygens_on_one_Si": 6, "O_O_bonds": 0}, "structure_from_the_learned_potentials": {"cell_angstrom": [10.5, 10.5, 30.0], "elements": "O O O Si O Si Si Si Si O O O Si O O Si O O Si O Si O O Si O Si O Si O Si O O O O O Si O O Si O Si O O O O O O Si O O O O O O O Si O Si Si Si Si O Si O O O O O Si O O O O Hf O Hf Hf O O O O O O O O O Hf Hf O O O Hf O Hf O O O O Hf O Hf O O O Hf O Hf Hf O O O O Hf Hf Hf O Hf Hf O Hf O O O Hf Hf Hf O O O Hf O Hf O O O O O O O O Hf O O O O O Ta Nb Nb O O Nb O Nb O O O Nb O O Ta O O O O O O O O O O Nb", "tags": "1010011110010111110000110000100011111101010100100001000111101011010101002212212212222111212111222221221121112122122111121111221212211121211112221111111111111111111111111111", "positions_angstrom": [[2.69, 5.53, 10.522], [8.64, 5.703, 7.697], [2.318, 9.863, 9.214], [5.654, 4.928, 6.887], [6.681, 10.021, 8.996], [5.978, 0.946, 9.26], [0.338, 5.321, 13.34], [2.265, 6.74, 11.566], [1.657, 4.856, 9.437], [6.353, 4.644, 8.333], [8.553, 8.902, 7.578], [2.842, 1.039, 14.531], [1.719, 0.686, 8.678], [8.184, 1.109, 12.388], [7.242, 6.062, 11.784], [8.42, 1.113, 10.766], [4.68, 0.953, 10.225], [9.482, 2.22, 10.357], [2.967, 1.622, 6.109], [2.766, 3.223, 5.798], [8.082, 9.222, 9.076], [2.188, 3.916, 8.166], [7.939, 7.954, 10.117], [0.474, 2.46, 10.774], [8.873, 7.211, 5.55], [7.969, 4.474, 8.544], [9.904, 9.843, 5.538], [2.728, 4.519, 6.751], [9.521, 4.795, 12.518], [0.227, 0.651, 6.079], [0.451, 7.987, 6.919], [4.494, 1.259, 5.615], [7.223, 3.536, 12.224], [8.949, 10.259, 10.027], [8.4, 4.576, 10.069], [2.803, 8.401, 9.46], [1.513, 1.601, 9.947], [6.037, 8.421, 11.949], [8.563, 2.838, 6.156], [3.269, 2.104, 12.179], [8.208, 5.837, 6.126], [7.087, 1.743, 10.104], [2.876, 1.287, 7.703], [5.653, 1.42, 12.743], [8.455, 3.114, 7.77], [5.592, 3.574, 6.022], [1.009, 6.551, 12.546], [9.53, 8.482, 6.365], [0.432, 0.506, 7.694], [6.58, 5.996, 6.079], [1.726, 0.815, 5.416], [1.752, 7.912, 10.581], [4.114, 5.325, 7.013], [0.811, 6.047, 8.705], [7.326, 1.817, 5.74], [7.428, 7.652, 11.65], [3.944, 9.965, 12.21], [4.396, 0.986, 11.835], [4.463, 8.511, 11.694], [1.43, 6.865, 7.453], [7.061, 2.144, 13.029], [1.761, 5.754, 6.302], [8.134, 4.729, 11.662], [0.748, 3.994, 10.437], [8.563, 4.352, 5.47], [3.586, 7.299, 12.347], [5.712, 1.647, 7.854], [4.292, 8.372, 10.073], [5.797, 2.002, 6.283], [8.256, 8.057, 13.01], [2.737, 7.598, 8.084], [9.898, 2.016, 5.775], [8.286, 3.029, 22.77], [9.76, 10.028, 24.155], [1.042, 2.727, 15.205], [9.761, 3.028, 24.155], [1.922, 8.278, 23.052], [6.836, 8.246, 20.968], [0.555, 4.776, 24.522], [3.035, 6.528, 22.767], [8.1, 4.276, 16.972], [5.756, 6.53, 22.573], [8.614, 1.279, 24.583], [3.363, 4.778, 24.581], [8.284, 6.531, 22.771], [1.636, 1.346, 20.928], [5.497, 2.945, 20.449], [2.776, 8.367, 18.935], [0.555, 8.279, 24.525], [2.855, 4.539, 17.222], [5.755, 10.028, 22.574], [5.66, 9.896, 20.454], [1.645, 4.561, 20.957], [0.32, 6.691, 20.355], [0.509, 3.027, 22.567], [5.803, 1.278, 24.53], [3.037, 3.028, 22.766], [8.615, 8.28, 24.584], [4.509, 3.027, 24.157], [9.471, 10.235, 18.298], [7.172, 1.279, 23.059], [3.362, 1.279, 24.58], [9.069, 6.335, 18.244], [7.45, 9.871, 15.142], [7.174, 4.779, 23.057], [5.59, 4.672, 16.36], [5.721, 6.574, 20.457], [0.17, 9.94, 20.51], [0.506, 10.027, 22.568], [9.584, 1.141, 20.594], [0.507, 6.529, 22.568], [8.616, 4.781, 24.582], [6.318, 10.305, 16.748], [7.17, 8.28, 23.06], [1.924, 4.776, 23.052], [9.406, 8.056, 16.05], [2.891, 4.607, 19.368], [2.855, 1.214, 19.266], [7.805, 6.175, 15.367], [4.506, 10.028, 24.158], [1.728, 8.369, 20.888], [6.975, 4.8, 20.874], [1.512, 10.082, 18.987], [8.093, 4.719, 19.09], [1.923, 1.278, 23.051], [9.76, 6.529, 24.154], [9.658, 8.251, 20.539], [5.804, 4.777, 24.527], [6.92, 1.316, 20.874], [4.507, 6.527, 24.157], [5.758, 3.027, 22.573], [8.11, 1.301, 19.093], [6.682, 3.035, 18.822], [7.667, 1.442, 17.043], [3.362, 8.278, 24.579], [4.468, 4.928, 20.547], [0.554, 1.279, 24.522], [4.397, 0.988, 20.589], [6.34, 6.068, 18.596], [9.21, 3.002, 19.036], [0.131, 3.029, 20.511], [3.034, 10.028, 22.767], [8.283, 10.029, 22.77], [5.802, 8.278, 24.532], [0.546, 1.931, 12.33], [10.462, 5.676, 14.851], [1.516, 3.363, 16.923], [1.901, 2.416, 13.494], [6.53, 2.986, 16.388], [3.828, 10.128, 18.159], [4.437, 8.224, 20.117], [9.283, 5.757, 16.454], [4.01, 2.902, 19.112], [5.581, 6.668, 16.762], [4.015, 7.288, 17.448], [6.643, 10.3, 18.785], [2.444, 1.605, 17.211], [10.468, 9.089, 17.197], [0.681, 7.814, 18.253], [2.21, 6.449, 19.342], [3.18, 0.151, 16.14], [4.675, 9.705, 15.683], [0.112, 4.506, 17.181], [7.094, 2.594, 14.602], [1.441, 2.992, 18.93], [6.712, 8.205, 16.963], [1.571, 9.591, 16.229], [1.62, 4.268, 13.268], [5.737, 7.368, 14.84], [9.692, 4.975, 20.451], [5.176, 1.652, 16.479], [7.482, 8.039, 14.788]]}, "structure_after_r2SCAN": {"cell_angstrom": [10.5, 10.5, 30.0], "elements": "O O O Si O Si Si Si Si O O O Si O O Si O O Si O Si O O Si O Si O Si O Si O O O O O Si O O Si O Si O O O O O O Si O O O O O O O Si O Si Si Si Si O Si O O O O O Si O O O O Hf O Hf Hf O O O O O O O O O Hf Hf O O O Hf O Hf O O O O Hf O Hf O O O Hf O Hf Hf O O O O Hf Hf Hf O Hf Hf O Hf O O O Hf Hf Hf O O O Hf O Hf O O O O O O O O Hf O O O O O Ta Nb Nb O O Nb O Nb O O O Nb O O Ta O O O O O O O O O O Nb", "tags": "1010011110010111110000110000100011111101010100100001000111101011010101002212212212222111212111222221221121112122122111121111221212211121211112221111111111111111111111111111", "positions_angstrom": [[2.762, 5.525, 10.472], [8.64, 5.703, 7.697], [2.309, 9.858, 9.218], [5.654, 4.928, 6.887], [6.681, 10.021, 8.996], [6.01, 0.957, 9.25], [0.421, 5.267, 13.311], [2.377, 6.714, 11.546], [1.68, 4.86, 9.431], [6.353, 4.644, 8.333], [8.553, 8.902, 7.578], [3.366, 1.137, 14.36], [1.719, 0.686, 8.678], [8.233, 0.98, 12.299], [7.272, 5.993, 11.753], [8.474, 1.103, 10.692], [4.728, 0.936, 10.213], [9.531, 2.238, 10.367], [2.967, 1.622, 6.109], [2.766, 3.223, 5.798], [8.082, 9.222, 9.076], [2.188, 3.916, 8.166], [7.987, 7.956, 10.123], [0.522, 2.465, 10.793], [8.873, 7.211, 5.55], [7.969, 4.474, 8.544], [9.904, 9.843, 5.538], [2.728, 4.519, 6.751], [9.614, 4.779, 12.47], [0.227, 0.651, 6.079], [0.451, 7.987, 6.919], [4.494, 1.259, 5.615], [7.365, 3.466, 12.279], [9.005, 10.271, 9.936], [8.436, 4.54, 10.058], [2.84, 8.41, 9.454], [1.53, 1.611, 9.934], [6.126, 8.384, 11.942], [8.563, 2.838, 6.156], [3.293, 2.084, 12.05], [8.208, 5.837, 6.126], [7.145, 1.76, 10.052], [2.876, 1.287, 7.703], [5.716, 1.436, 12.702], [8.455, 3.114, 7.77], [5.592, 3.574, 6.022], [1.153, 6.47, 12.545], [9.53, 8.482, 6.365], [0.432, 0.506, 7.694], [6.58, 5.996, 6.079], [1.726, 0.815, 5.416], [1.83, 7.902, 10.605], [4.114, 5.325, 7.013], [0.811, 6.047, 8.705], [7.326, 1.817, 5.74], [7.496, 7.584, 11.645], [4.032, 9.942, 12.199], [4.456, 0.973, 11.817], [4.558, 8.498, 11.668], [1.43, 6.865, 7.453], [7.179, 2.03, 12.998], [1.761, 5.754, 6.302], [8.2, 4.68, 11.653], [0.814, 4.003, 10.478], [8.563, 4.352, 5.47], [3.701, 7.268, 12.315], [5.712, 1.647, 7.854], [4.34, 8.388, 10.048], [5.797, 2.002, 6.283], [8.384, 7.881, 12.991], [2.737, 7.598, 8.084], [9.898, 2.016, 5.775], [8.682, 2.529, 22.662], [10.156, 9.528, 24.046], [1.212, 2.19, 15.179], [10.158, 2.528, 24.046], [2.318, 7.778, 22.943], [7.227, 7.779, 20.871], [0.952, 4.276, 24.414], [3.432, 6.028, 22.658], [8.558, 3.942, 16.943], [6.152, 6.03, 22.465], [9.01, 0.779, 24.475], [3.759, 4.278, 24.473], [8.68, 6.031, 22.662], [2.029, 0.833, 20.779], [5.888, 2.5, 20.351], [3.118, 7.8, 18.765], [0.951, 7.779, 24.417], [3.231, 3.989, 17.068], [6.151, 9.528, 22.465], [6.008, 9.391, 20.37], [2.043, 4.087, 20.845], [0.602, 6.132, 20.326], [0.905, 2.527, 22.458], [6.2, 0.778, 24.422], [3.434, 2.528, 22.658], [9.011, 7.78, 24.475], [4.905, 2.527, 24.048], [9.962, 9.826, 18.296], [7.569, 0.78, 22.95], [3.758, 0.779, 24.472], [9.707, 5.895, 18.404], [7.377, 9.578, 15.049], [7.57, 4.279, 22.948], [5.974, 4.236, 16.398], [6.126, 6.132, 20.321], [0.607, 9.459, 20.351], [0.902, 9.527, 22.459], [9.977, 0.649, 20.55], [0.903, 6.029, 22.46], [9.012, 4.281, 24.474], [6.343, 9.868, 16.809], [7.567, 7.78, 22.952], [2.321, 4.277, 22.943], [9.542, 8.01, 15.908], [3.236, 4.208, 19.219], [3.292, 0.704, 19.147], [7.985, 6.002, 15.739], [4.902, 9.528, 24.049], [2.126, 7.858, 20.749], [7.306, 4.264, 20.782], [1.97, 9.541, 18.815], [8.491, 4.243, 19.048], [2.32, 0.779, 22.942], [10.156, 6.029, 24.046], [10.082, 7.787, 20.381], [6.2, 4.278, 24.419], [7.318, 0.891, 20.776], [4.903, 6.027, 24.049], [6.155, 2.528, 22.464], [8.525, 0.775, 19.021], [7.036, 2.605, 18.699], [7.942, 0.947, 16.985], [3.758, 7.778, 24.471], [4.805, 4.577, 20.349], [0.951, 0.779, 24.414], [4.799, 0.51, 20.489], [6.892, 5.667, 18.538], [9.586, 2.503, 18.931], [0.499, 2.508, 20.429], [3.43, 9.529, 22.659], [8.68, 9.529, 22.662], [6.199, 7.778, 24.424], [0.606, 1.912, 12.335], [10.499, 5.65, 14.795], [1.805, 2.913, 16.872], [2.018, 2.351, 13.458], [6.875, 2.512, 16.415], [4.337, 9.713, 17.978], [4.813, 7.738, 19.969], [9.628, 5.496, 16.534], [4.32, 2.467, 19.105], [5.969, 6.18, 16.635], [4.386, 6.647, 17.489], [7.036, 9.836, 18.757], [2.799, 1.174, 17.174], [10.866, 8.889, 16.87], [1.37, 7.481, 17.349], [2.244, 5.965, 19.095], [3.419, -0.016, 15.795], [4.79, 9.335, 15.478], [0.549, 4.229, 16.91], [7.37, 2.297, 14.587], [1.748, 2.595, 18.815], [6.863, 7.906, 16.941], [1.685, 9.667, 15.704], [1.681, 4.185, 13.395], [5.995, 6.93, 14.801], [10.009, 4.396, 20.497], [5.438, 1.321, 16.397], [7.715, 7.811, 14.813]]}, "run_times": ["melt and quench of 2 cells with the learned potential PET-MAD, 64 runs (172 atoms): 2,526 to 6,703 s each on 4 vCPUs (AMD EPYC, Intel Xeon).", "r²SCAN relaxation, 128 runs (172 atoms): 105 to 1,336 s each on 16 vCPUs (AMD EPYC, Intel Xeon).", "HSE06 single point, 4 runs (172 atoms): 536 to 884 s each on 16 vCPUs (AMD EPYC)."]}